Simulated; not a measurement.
{"fragment": "CH2CHCH2", "formula": "C3H5", "covered_by": "Al*, 4 in the cell, or 3.9 a nm²", "face": "IrAl(110)", "about": "Part of a network of reactions for the thermal atomic layer deposition of IrAl on itself. The slab was cut from the crystal at rev-vdW-DF2's lattice (a = 3.006 Å), and is 6.5 Å thick, with its lowest 50% of atoms held and Al and Ir outermost. In rev-vdW-DF2 it had the lowest surface energy, by only 1 to 3%, of 8 endings of 5 low-index faces that aren't polar, each in its smallest cell, at chemical potentials midway between those of the film's equilibria with its two neighbouring solids. In rev-vdW-DF2's tests of this slab with Cl, CO and an adatom, a finer k-mesh than the energies' moved an energy of adsorption by up to 0.04 eV (2.2%), a wider cell (where the site was the same) by 0.02 eV (1.0%), and more held layers by 0.08 eV (4.1%), where the percentages are of those energies' mean size.", "method": "Plane-wave PAW DFT in our DFT code. rev-vdW-DF2 made the structures and vibrations, from starts that learned potentials proposed, and r²SCAN+rVV10, optB88-vdW and RPBE are single points on those structures. optB88-vdW is close kin to rev-vdW-DF2, so their agreement shows little. RPBE has no dispersion, so it binds large fragments too weakly, to the slab and to each other. A star marks what is adsorbed. Energies are electronic, with no zero-point energy unless they say so. PET-MAD ran with D3 dispersion. The slab is Al32Ir32, with its lowest 32 atoms held, in a cell of 1.02 nm² by 25 Å, with a dipole correction. Its k-mesh is 2×2 shifted for structures and 3×3 for energies, which are extrapolated from a Gaussian smearing of 0.2 eV. Each energy had a search for lower electronic states. rev-vdW-DF2's also tested for a magnet, and the other methods have spin only where it found one. In a bond or a structure the slab's atoms are marked (s) and the layer's (l), and z is from the slab's highest atom under the layer alone. Atoms count as bonded within 1.22 times the sum of their covalent radii plus 0.1 Å, and hollows of different stacking aren't told apart. Wavenumbers are with the slab held still, so by the reduced mass the stretch of a bond to one of its atoms is too low, by up to about half where that atom is much the lighter. The layer is held still too, so the stretch of a heavy atom's bond to one of its light atoms can be several times too low. The layer serves as the surface. Its atoms stay near their places in the lowest arrangement found in which all touch the slab, and none of the slab's moves by over about 1.8 Å. Each energy is taken against that layer alone. Whatever the equation names is added to the whole layer. Whether such a layer would form, or last at a process's temperature, isn't tested here.", "the_layer_alone_in_rev-vdW-DF2": {"copies_by_their_bonds": {"Al to 2 Al and 2 Ir": 4}}, "known_errors": ["Against 9 binding energies of H, O and small molecules on Ru, Rh and Ir, derived from measurements, the mean absolute error was 0.33 eV (29% of the mean size) in rev-vdW-DF2, 0.49 (43%) in r²SCAN+rVV10, 0.33 (29%) in optB88-vdW and 0.29 (25%) in RPBE. In rev-vdW-DF2, all of them were too strong. RPBE's error is mostly that of NH₃ and two alkanes, which it binds too weakly or not at all. In rev-vdW-DF2, 7 differences between them of over 0.2 eV (0.61 on average) were 25% off, and 100% had the right sign. So rev-vdW-DF2 missed our pass mark (0.2 eV and 25%, with differences under 50% off and 85% right in sign). Trends between faces are barely tested. No measured case had a halogen, a precursor or a large ligand, or was on Mo or a compound.", "That check is of clean faces. Among spectators only two values were checked, water's binding among O on Ru and CO's barrier to burning among O on Rh (with 0.44 of a layer, against the measured 0.5), and the mean absolute error was 0.18 eV (20% of the mean size) in rev-vdW-DF2, 0.33 (37%) in r²SCAN+rVV10, 0.18 (21%) in optB88-vdW and 0.27 (30%) in RPBE. These are too few for a pass.", "A lower arrangement may exist. A fragment that is no step's reactant has seldom had such a start.", "Of 161 random states and tops on covered faces, a search twice as long from another seed found one lower by over 0.1 eV for 29 (18%), by 1.12 eV at most, and only a higher one for 25. It found one for 1 of the 2 that had none.", "In 14 random cases with no spin in the narrower cells, VASP's r²SCAN+rVV10 gave the saddles' heights over their two ends within 0.008 eV of this program's on average (1.0% of their mean size), and 0.04 eV at worst."], "search": "The learned potential PET-MAD relaxed 112 starts, and then 64 changes to the lowest. Another learned potential relaxed the lowest again, with more starts. DFT relaxed 2 of the proposed structures.", "reaction": "3 CH4(g) → CH2CHCH2* + 3.5 H2(g)", "its_energy_eV": {"covered": {"rev-vdW-DF2": 1.56, "r²SCAN+rVV10": 1.57, "optB88-vdW": 1.51, "RPBE": 2.15, "range": "0.64 eV, 38% of their mean size (0.06 eV without RPBE)", "signs": "agree"}, "clean": {"rev-vdW-DF2": 1.93, "r²SCAN+rVV10": 2.1, "optB88-vdW": 2.01, "RPBE": 3.01}}, "rise_from_the_clean_face_eV": {"rev-vdW-DF2": -0.36, "r²SCAN+rVV10": -0.53, "optB88-vdW": -0.5, "RPBE": -0.86, "range": "0.50 eV, 89% of their mean size (0.17 eV without RPBE)", "signs": "agree"}, "in_rev-vdW-DF2": {"bonded": "C to 1 Al (×2)", "bonded_on_the_clean_face": "C to 1 Ir (×3)", "bonds_to_the_slab_Å": {"C1–Al(l)": [2.11], "C6–Al(l)": [2.11]}, "own_bonds_Å": {"C1–H2": 1.1, "C1–H3": 1.1, "C1–C4": 1.42, "C4–H5": 1.1, "C4–C6": 1.42, "C6–H7": 1.1, "C6–H8": 1.1}, "bader_charge_e": -0.87, "bader_charges_e": {"C1": -0.52, "H2": 0.03, "H3": 0.04, "C4": -0.02, "H5": 0.04, "C6": -0.52, "H7": 0.03, "H8": 0.04}, "work_function_eV": {"the_layer_alone": 4.16, "with_it": 3.47}, "structure_Å": "C1 0.00 0.00 3.66; H2 0.63 0.84 3.98; H3 0.31 -0.97 4.08; C4 -1.40 0.22 3.68; H5 -2.04 -0.68 3.60; C6 -2.07 1.47 3.66; H7 -1.49 2.34 3.98; H8 -3.09 1.44 4.08; Al(l) 0.59 -0.39 1.67; Al(l) -2.64 1.89 1.67"}, "run_times": ["a search for a fragment's layers with the learned potential PET-MAD (84 atoms): 885 s on 16 vCPUs (AMD EPYC).", "anneals by molecular dynamics, and relaxations with a learned potential, and not DFT (68 atoms): 103 s on one shared H100.", "relaxations with a learned potential, and not DFT, 2 runs (68 to 76 atoms): 1 to 19 s each on one shared H100.", "rev-vdW-DF2 relaxation of a slab in our DFT code, 6 runs (68 to 76 atoms): 38 to 302 s each on 16 vCPUs (AMD EPYC, Intel Xeon).", "rev-vdW-DF2 single point on a slab in our DFT code, with a search for lower electronic states, 4 runs (68 to 76 atoms): 30 to 272 s each on 16 vCPUs (AMD EPYC, Intel Xeon).", "a search for a fragment's poses with the learned potential PET-MAD (76 atoms): 657 s on 16 vCPUs (Intel Xeon).", "r²SCAN+rVV10 single point on a slab in our DFT code, with a search for lower electronic states, 2 runs (68 to 76 atoms): 124 to 148 s each on 16 vCPUs (AMD EPYC, Intel Xeon).", "optB88-vdW single point on a slab in our DFT code, with a search for lower electronic states, 2 runs (68 to 76 atoms): 37 to 75 s each on 16 vCPUs (AMD EPYC, Intel Xeon).", "RPBE single point on a slab in our DFT code, with a search for lower electronic states, 2 runs (68 to 76 atoms): 22 to 31 s each on 16 vCPUs (AMD EPYC).", "rev-vdW-DF2 force constants of an adsorbate by finite differences in our DFT code, 2 runs (76 atoms): 294 to 952 s each on 16 vCPUs (AMD EPYC, Intel Xeon)."]}